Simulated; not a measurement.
{"formula": "GdScO3", "space_group": "P6_3/mmc", "property": "magnetic ordering temperature, exchange couplings and magnons", "method": {"name": "r²SCAN fit to collinear orders' energies, with a classical Monte Carlo", "program": "The DFT code and UppASD 6.0.2", "known_error": "Our tests had too few crystals with such spins to give its error."}, "notes": ["These values belong to the calculated collinear order, which may well not be the real one, and another order would have others.", "The couplings are from the energies of collinear orders, with the relaxed crystal held. 10 runs were made, in cells of up to 20 atoms. The k-meshes have 36 to 98 points.", "The model leaves out anisotropy, which can hold a collinear order against a small gain.", "The Curie–Weiss temperature is much rougher than an ordering temperature, and can have the wrong sign where couplings compete.", "A coupling's neighbours are the number of such pairs that an atom of its first site has, on average.", "With the same couplings, quantum spins S would have mean-field and Curie–Weiss temperatures (S + 1)/S times as large as these classical ones.", "The model leaves out the spins' dipolar energy, which matters where they order at a few kelvin.", "The remaining notes are on the crystal's structure and ground state.", "The gap in r²SCAN is typically 20 to 30% too narrow, by our tests.", "r²SCAN can choose the wrong magnetic order, or give one to a crystal that really has none."], "caution": "Some of these results are doubtful; see the notes after them.", "structure": {"cell": {"a": 3.611, "c": 12.298}, "sites": [["Gd", "2a", 0, 0, 0], ["Sc", "2c", "1/3", "2/3", 0.25], ["O", "2b", 0, 0, 0.25], ["O", "4f", "1/3", "2/3", 0.0836]], "relaxed_in": "r²SCAN", "starting_structure": "a calculated one from the Alexandria database"}, "values": {"neel_temperature_K": null, "mean_field_temperature_K": null, "curie_weiss_temperature_K": -23, "model_keeps_the_order": false, "magnon_bandwidth_meV": null, "mean_spins_with_what_they_induce_μB": {"Gd": 7.0}, "chief_couplings": [{"pair": "Gd–Gd", "distance_Å": 3.61, "neighbours": 6, "spins": "67% opposed", "J_meV": -1.0}, {"pair": "Gd–Gd", "distance_Å": 6.15, "neighbours": 2, "spins": "parallel", "J_meV": 0.06}, {"pair": "Gd–Gd", "distance_Å": 7.13, "neighbours": 12, "spins": "67% opposed", "J_meV": 0.0}]}, "measured": ["Measured on GdScO3 (Pnma): Curie-Weiss temperature -6 K (approximate, Curie-Weiss fit 1.2-80 K, magnetic susceptibility)."], "ground_state": {"method": "r²SCAN", "program": "dft", "energy_above_hull_meV_per_atom": 42, "magnetic_order": "antiferromagnetic"}, "notes_on_the_results": {"notes": ["They are fitted to E = −Σ J e·e over pairs of unit vectors, so a positive J favours parallel spins. There are 3 couplings, out to 7.1 Å, which take in those of longer bonds. The fit has no separate term for one bond within that reach. The fit misses the energies by 0.00 meV per spin, where those energies span 4.1 meV per spin.", "All of one atom's couplings add up to: Gd +2.11 meV. In such a sum each counts as positive where it favours this order. In the model, parallel spins lie 4.0 meV per spin above this order, with the structure held.", "Cooled in UppASD, the model ends in a spiral or canted state, 0.50 meV per spin below this order. That gain is 32.0% of the cooled state's energy. In that state the Gd–Gd pairs at 3.61 Å that are parallel in this order have a mean cosine of −0.50, and the Gd–Gd pairs at 3.61 Å that are opposed in this order have a mean cosine of −0.50.", "In a classical Monte Carlo (UppASD) the cooled state orders at 4.9 K, against 12 K in mean field. Since that state isn't the collinear order that was calculated, neither of its temperatures is given as a value.", "The remaining notes are on the crystal's structure and ground state.", "The crystal lies 42 meV per atom above another structure of this formula, a measured one (COD 1539552) in space group Pnma."]}, "run_times": {"this_property": ["r²SCAN single point, 10 runs (spin-polarised): from 9 s (10 atoms, 98 k-points) to 31 s (20 atoms, 48 k-points) on 4 vCPUs (AMD EPYC), summing to 3.2 min.", "UppASD, classical Heisenberg Monte Carlo temperature scan with the model's ground state (4 spins and 40 couplings per cell, supercells of some thousands of spins): 29 s on 16 vCPUs (Intel Xeon).", "Together these used 20 vCPU-minutes."]}}